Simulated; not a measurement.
{"material": "amorphous SiO₂/largely crystalline HfO₂ with an oxide layer of Nb, at 3.6×10¹⁴ cations/cm²", "family": "thinner and thicker dipole layers between amorphous silica and largely crystalline hafnia", "design": {"dopant": "Nb", "codopant": null, "share": 50, "cations": 4}, "added_cations_1e14_per_cm2": {"Nb": 3.63}, "method": "Learned potentials made this structure. NEP89 quenched the two films, and PET-MAD relaxed them, and then, with every mass set to 25 u, melted the middle of the stack at 5000 K, held it at 3200 K for 4.5 ps, cooled it to 1400 K in 9 ps and then to 100 K, and relaxed it. r²SCAN at 500 eV (PAW, Γ point, dipole correction) then relaxed it for up to 12 steps, towards 0.12 eV/Å. Atoms tagged 0 stayed where the potentials put them, and those tagged 2 moved as one body. The undoped stacks' and crystalline oxides' values were calculated beforehand in the DFT code, with the same PAW files. A threshold shift is the vacuum step of a blank, which is the same stack with a layer of HfO₂, less this stack's. The blank's layer has as many cations as this one. What HSE06 adds to the blank is taken from a blank with eight. No cell was tested for whether bonds still join the silica to the hafnia.", "check_against_measurements": "At this dose the method failed its check. With La, Al and Y, mean shifts from the blank were 0.165 V off, where predicting no shift gives 0.166, though the three came out in the measured order. From the stack with no layer, which wasn't the check's zero, they were 0.05 V off. The measured values were interpolated or scaled from other doses, and the other elements and quantities are unchecked at this one. No measured shift was compared for Nb.", "limits": "There is no silicon channel, gate metal or fixed charge, and the layer was put at the interface by hand. The potentials have no explicit long-range electrostatics. PET-MAD's energies favour large dipoles more than r²SCAN's do, so it probably exaggerates differences between layers. The slab's free faces can set its gap. The melt's height is fixed by an assumed volume for each oxide, which the added thickness mostly repeats.", "note": "This is one small glass. Its step scatters from glass to glass by 0.6 to 1.2 V, depending on the layer, so only the mean of many is a prediction. A state's shares are as the DFT code divides it among the atoms, and another division would give other shares.", "zero_of_the_shifts": "The blank only adds HfO₂ to HfO₂, which should shift nothing, yet its vacuum step lies 0.21 ± 0.05 V from that of the stack with no layer, for an unknown cause. So the zero of these shifts is unsure by about that much, and those from the blank were mostly more negative than the measured ones.", "threshold_shift_of_all_cells_V": {"mean": -0.245, "standard_error": 0.067, "cells": 128, "mean_from_the_stack_with_no_layer": -0.032}, "r2SCAN": {"vacuum_step_hafnia_less_silica_eV": -1.682, "slab_gap_eV": 3.693, "highest_filled_state_shares": {"O": 0.96, "Si": 0.0, "Hf": 0.04, "Nb": 0.0}, "lowest_empty_state_shares": {"O": 0.33, "Si": 0.0, "Hf": 0.11, "Nb": 0.56}, "threshold_shift_V": 0.622, "largest_force_left_eV_per_angstrom": 0.069, "dopants": {"Nb": {"effective_coordination_number": 4.74, "oxygen_bond_angstrom": 1.922, "share_of_its_oxygens_on_Si": 0.22, "share_of_its_oxygens_on_Hf": 0.72}}, "Si_O_Si_bridges": 45, "oxygens_on_one_Si": 6, "O_O_bonds": 0}, "structure_from_the_learned_potentials": {"cell_angstrom": [10.5, 10.5, 28.0], "elements": "O O Si O O O O Si Si O O Si O O O Si O O Si Si Si O O Si O O O Si O O Si Si O O O O O Si Si O O O Si Si O O Si O O Si O O O O O O O O O Si O Si Si O O O O Si Si O O Si Hf O O O Hf Hf O O O Hf O Hf O Hf Hf O O Hf Hf O O O O Hf O O O O Hf Hf O Hf Hf O O O O O O O O O Hf Hf Hf Hf O O O O O Hf O O Hf O O O O Hf O O O Hf Hf O O O Hf O O O O O O Nb Nb O O O O Nb O Nb O O", "tags": "10001011101011000110110111110011001110110101000100010101111001010000100011221212111121222222212221121212211211221112122212211111111212221122122111111111111111", "positions_angstrom": [[9.746, 2.787, 10.427], [0.514, 7.755, 7.968], [7.578, 5.099, 6.006], [5.448, 2.96, 7.36], [0.858, 9.765, 14.784], [6.96, 9.418, 5.789], [9.36, 8.099, 11.712], [9.889, 3.574, 11.858], [2.615, 0.568, 9.391], [1.35, 4.02, 5.422], [4.311, 8.939, 12.641], [0.034, 3.964, 6.406], [1.305, 1.499, 9.478], [6.009, 8.71, 14.552], [3.249, 5.728, 5.652], [6.077, 6.374, 8.26], [7.47, 6.648, 5.432], [9.902, 6.355, 9.741], [10.265, 1.316, 9.917], [3.808, 7.034, 6.416], [5.306, 2.925, 11.004], [6.563, 1.746, 13.096], [5.039, 7.69, 5.588], [5.434, 5.771, 11.305], [1.212, 6.761, 11.667], [6.233, 1.728, 10.368], [5.902, 6.859, 12.439], [5.099, 7.802, 13.523], [6.71, 7.757, 7.693], [0.316, 5.029, 7.598], [6.483, 0.218, 9.766], [3.997, 9.308, 11.087], [4.504, 6.445, 7.79], [2.979, 3.756, 7.493], [10.212, 0.104, 11.002], [2.998, 0.073, 10.892], [0.996, 3.454, 12.245], [4.164, 3.02, 8.317], [10.1, 6.651, 11.327], [8.553, 10.476, 12.954], [4.05, 3.232, 5.169], [1.998, 6.002, 9.334], [5.555, 2.891, 5.754], [8.116, 1.475, 13.525], [9.461, 0.794, 8.6], [3.743, 1.508, 8.726], [9.966, 0.881, 7.071], [7.767, 9.988, 10.469], [0.534, 10.145, 6.758], [2.902, 4.169, 5.902], [2.411, 9.718, 8.498], [6.045, 6.258, 9.87], [6.595, 4.036, 5.242], [6.031, 4.281, 11.622], [0.008, 2.388, 6.794], [5.287, 9.694, 10.185], [0.054, 7.08, 15.063], [3.776, 5.724, 11.371], [3.256, 8.026, 10.452], [0.559, 6.25, 8.609], [9.084, 4.483, 5.841], [8.951, 9.721, 11.554], [1.488, 8.949, 7.412], [4.534, 3.657, 9.743], [8.576, 0.774, 6.261], [6.12, 1.372, 5.579], [6.996, 5.216, 7.542], [7.029, 0.372, 6.515], [2.564, 6.604, 10.735], [2.605, 8.134, 6.526], [6.599, 0.377, 8.14], [6.583, 7.89, 6.069], [10.053, 5.189, 15.517], [7.498, 3.664, 17.264], [6.507, 5.521, 22.822], [1.588, 0.273, 21.016], [1.355, 3.776, 18.599], [2.699, 9.02, 21.298], [7.489, 0.135, 17.327], [9.365, 3.771, 20.818], [8.289, 4.968, 14.732], [2.019, 7.196, 18.592], [8.193, 1.535, 15.129], [8.944, 3.693, 18.666], [4.065, 2.023, 22.787], [1.33, 0.907, 15.758], [0.113, 0.27, 22.404], [4.118, 0.274, 20.822], [9.314, 2.023, 22.778], [2.702, 2.023, 21.307], [7.949, 5.52, 21.295], [9.312, 5.526, 22.774], [6.508, 9.016, 22.823], [2.853, 1.631, 14.352], [1.256, 2.021, 22.831], [5.364, 0.267, 22.408], [4.116, 3.77, 20.823], [2.767, 9.024, 19.156], [5.197, 1.982, 18.065], [6.834, 3.768, 21.016], [3.886, 0.243, 18.507], [5.362, 7.268, 22.401], [9.02, 2.682, 12.88], [5.363, 3.769, 22.408], [7.951, 2.02, 21.3], [8.064, 5.469, 19.251], [2.874, 5.326, 19.207], [1.585, 3.771, 21.017], [5.019, 4.993, 17.059], [0.302, 8.059, 17.73], [9.363, 7.27, 20.811], [6.835, 0.269, 21.013], [0.395, 5.761, 18.989], [6.036, 3.421, 15.182], [6.753, 1.863, 16.526], [0.11, 3.771, 22.406], [6.99, 5.271, 16.182], [2.699, 5.522, 21.301], [1.255, 5.523, 22.825], [9.367, 0.274, 20.816], [8.495, 8.856, 15.801], [4.113, 7.268, 20.817], [6.508, 2.017, 22.827], [4.297, 3.712, 18.518], [10.372, 4.027, 17.166], [0.009, 2.287, 18.9], [9.135, 0.343, 18.603], [2.695, 0.552, 17.056], [10.369, 0.133, 17.039], [3.77, 3.971, 14.225], [0.574, 2.616, 14.95], [0.11, 7.27, 22.398], [8.507, 8.946, 19.112], [1.582, 7.271, 21.006], [4.065, 9.019, 22.773], [7.949, 9.02, 21.293], [3.456, 5.457, 15.723], [2.76, 3.801, 17.136], [6.833, 7.27, 21.006], [1.257, 9.018, 22.823], [9.251, 7.037, 18.701], [9.314, 9.021, 22.768], [4.063, 5.523, 22.778], [9.572, 5.198, 11.968], [8.001, 1.968, 19.152], [5.123, 9.544, 17.501], [5.347, 0.959, 15.368], [10.297, 8.693, 15.903], [6.526, 8.995, 16.354], [1.57, 4.959, 14.814], [8.83, 6.113, 16.92], [4.304, 2.384, 12.161], [2.625, 6.855, 16.832], [4.971, 2.282, 14.068], [4.294, 6.783, 14.493], [1.957, 3.29, 13.862], [2.835, 2.279, 19.204], [6.54, 7.244, 16.811]]}, "structure_after_r2SCAN": {"cell_angstrom": [10.5, 10.5, 28.0], "elements": "O O Si O O O O Si Si O O Si O O O Si O O Si Si Si O O Si O O O Si O O Si Si O O O O O Si Si O O O Si Si O O Si O O Si O O O O O O O O O Si O Si Si O O O O Si Si O O Si Hf O O O Hf Hf O O O Hf O Hf O Hf Hf O O Hf Hf O O O O Hf O O O O Hf Hf O Hf Hf O O O O O O O O O Hf Hf Hf Hf O O O O O Hf O O Hf O O O O Hf O O O Hf Hf O O O Hf O O O O O O Nb Nb O O O O Nb O Nb O O", "tags": "10001011101011000110110111110011001110110101000100010101111001010000100011221212111121222222212221121212211211221112122212211111111212221122122111111111111111", "positions_angstrom": [[9.761, 2.805, 10.369], [0.514, 7.755, 7.968], [7.578, 5.099, 6.006], [5.448, 2.96, 7.36], [1.011, 9.689, 14.634], [6.96, 9.418, 5.789], [9.408, 8.1, 11.691], [9.97, 3.573, 11.8], [2.621, 0.564, 9.388], [1.35, 4.02, 5.422], [4.325, 8.893, 12.617], [0.034, 3.964, 6.406], [1.321, 1.506, 9.465], [6.136, 8.698, 14.443], [3.249, 5.728, 5.652], [6.077, 6.374, 8.26], [7.47, 6.648, 5.432], [9.917, 6.341, 9.748], [10.283, 1.325, 9.895], [3.808, 7.034, 6.416], [5.357, 2.921, 10.964], [6.679, 1.739, 13.013], [5.039, 7.69, 5.588], [5.467, 5.759, 11.286], [1.259, 6.779, 11.644], [6.294, 1.742, 10.329], [5.982, 6.854, 12.385], [5.183, 7.787, 13.468], [6.71, 7.757, 7.693], [0.316, 5.029, 7.598], [6.515, 0.218, 9.76], [4.016, 9.297, 11.068], [4.504, 6.445, 7.79], [2.979, 3.756, 7.493], [10.246, 0.111, 10.974], [3.0, 0.051, 10.886], [1.085, 3.445, 12.129], [4.164, 3.02, 8.317], [10.148, 6.652, 11.324], [8.629, 10.455, 12.933], [4.05, 3.232, 5.169], [2.007, 6.001, 9.317], [5.555, 2.891, 5.754], [8.225, 1.467, 13.465], [9.461, 0.794, 8.6], [3.743, 1.508, 8.726], [9.966, 0.881, 7.071], [7.797, 9.982, 10.46], [0.534, 10.145, 6.758], [2.902, 4.169, 5.902], [2.411, 9.718, 8.498], [6.071, 6.244, 9.858], [6.595, 4.036, 5.242], [6.062, 4.27, 11.611], [0.008, 2.388, 6.794], [5.311, 9.715, 10.194], [0.157, 7.007, 14.897], [3.809, 5.728, 11.359], [3.302, 8.017, 10.398], [0.559, 6.25, 8.609], [9.084, 4.483, 5.841], [8.996, 9.712, 11.524], [1.488, 8.949, 7.412], [4.555, 3.662, 9.733], [8.576, 0.774, 6.261], [6.12, 1.372, 5.579], [6.996, 5.216, 7.542], [7.029, 0.372, 6.515], [2.601, 6.605, 10.703], [2.605, 8.134, 6.526], [6.599, 0.377, 8.14], [6.583, 7.89, 6.069], [10.169, 5.119, 15.358], [7.617, 3.625, 17.158], [6.671, 5.453, 22.675], [1.752, 0.205, 20.869], [1.495, 3.715, 18.442], [2.863, 8.952, 21.151], [7.648, 0.089, 17.206], [9.529, 3.704, 20.671], [8.395, 4.891, 14.608], [2.145, 7.132, 18.456], [8.315, 1.535, 15.063], [9.088, 3.644, 18.517], [4.228, 1.955, 22.64], [1.478, 0.831, 15.602], [0.276, 0.202, 22.256], [4.282, 0.206, 20.675], [9.477, 1.955, 22.631], [2.866, 1.955, 21.16], [8.113, 5.452, 21.147], [9.476, 5.458, 22.627], [6.672, 8.948, 22.676], [2.998, 1.587, 14.257], [1.42, 1.953, 22.683], [5.527, 0.199, 22.26], [4.279, 3.702, 20.676], [2.905, 8.959, 19.01], [5.335, 1.924, 17.967], [6.998, 3.7, 20.868], [4.019, 0.188, 18.37], [5.526, 7.2, 22.254], [9.14, 2.658, 12.828], [5.527, 3.701, 22.261], [8.114, 1.952, 21.153], [8.206, 5.41, 19.112], [3.018, 5.262, 19.061], [1.749, 3.703, 20.87], [5.15, 4.959, 16.961], [0.435, 7.986, 17.588], [9.526, 7.202, 20.664], [6.999, 0.201, 20.866], [0.524, 5.695, 18.848], [6.136, 3.388, 15.105], [6.866, 1.818, 16.443], [0.274, 3.703, 22.259], [7.114, 5.224, 16.063], [2.863, 5.455, 21.154], [1.418, 5.455, 22.677], [9.53, 0.207, 20.668], [8.645, 8.805, 15.681], [4.277, 7.2, 20.67], [6.671, 1.949, 22.68], [4.442, 3.659, 18.402], [10.52, 3.97, 17.014], [0.162, 2.215, 18.733], [9.299, 0.284, 18.454], [2.844, 0.482, 16.908], [10.53, 0.052, 16.889], [3.892, 3.924, 14.121], [0.712, 2.538, 14.798], [0.274, 7.202, 22.251], [8.657, 8.888, 18.97], [1.746, 7.203, 20.859], [4.229, 8.951, 22.626], [8.113, 8.952, 21.146], [3.577, 5.38, 15.622], [2.91, 3.722, 17.0], [6.997, 7.202, 20.858], [1.42, 8.95, 22.676], [9.378, 6.98, 18.55], [9.478, 8.953, 22.621], [4.227, 5.455, 22.631], [9.655, 5.192, 11.972], [8.161, 1.912, 19.013], [5.287, 9.506, 17.396], [5.489, 0.903, 15.273], [10.447, 8.62, 15.75], [6.682, 8.962, 16.238], [1.699, 4.883, 14.688], [8.967, 6.027, 16.785], [4.361, 2.338, 12.104], [2.703, 6.78, 16.689], [5.092, 2.238, 13.988], [4.436, 6.745, 14.454], [2.09, 3.234, 13.722], [2.98, 2.218, 19.063], [6.692, 7.214, 16.705]]}, "run_times": ["melt and quench of 2 cells with the learned potential PET-MAD, 64 runs (158 atoms): 1,985 to 5,702 s each on 4 vCPUs (AMD EPYC, Intel Xeon).", "r²SCAN relaxation, 128 runs (158 atoms): 85 to 743 s each on 16 vCPUs (AMD EPYC, Intel Xeon).", "HSE06 single point, 4 runs (158 atoms): 402 to 542 s each on 16 vCPUs (AMD EPYC)."]}